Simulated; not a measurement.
{"formula": "Mg3Ir5B2", "space_group": "P4/mbm", "property": "optical response and colour of a metal", "method": {"name": "r²SCAN", "program": "dft", "known_error": "In our tests on 21 metals, its reflectance near 633 nm missed the measured one by 4 percentage points in the median, but by 19 to 28 in copper, TiN and AuAl₂, and in an earlier test by 38 in VN."}, "notes": ["The spectrum is that of independent particles, without local fields or spin–orbit coupling. The free electrons' damping isn't calculated, but taken as 0.1 eV. The transitions between bands are smeared by 0.1 eV, and their lifetimes, which would smooth peaks and dips, are left out.", "A reflectance is a flat surface's at normal incidence, and the colour is that of its mirror reflection in daylight. They and ε are means over polarisations. The film is free-standing and has that mean ε, and the sunlight is AM1.5G. The sphere is far smaller than the wavelength, and a value for a range is a mean over photon energy. The dip is the lowest clear local minimum from 390 to 750 nm, and its place is only rough.", "The lowest plasmon is taken as the first energy at which ε₁ rises through zero with an ε₂ under 2, or under 5 if that zero is sharp. The strongest peak of energy loss can lie far higher. Over 8 eV ε₁ often grazes zero, so the plasmon can be many eV wide, and another zero could have counted. Its energy hasn't been tested against measurement."], "values": {"unscreened_plasma_energy_of_free_electrons_eV": 5.42, "least_unscreened_plasma_energy_over_polarisations_eV": 3.84, "polarisation_of_plasmon_and_onset": "along c", "lowest_plasmon_eV": 21.53, "interband_onset_eV": null, "reflectance_percent": {"450 nm": 45, "550 nm": 40, "633 nm": 52, "650 nm": 53}, "permittivity_at_633_nm": {"ε1": -2.6, "ε2": 11}, "dip_in_reflectance": {"wavelength_nm": 530, "reflectance_percent": 39}, "interband_ε2": {"0.5 eV": 61, "0.75 eV": 33, "1 eV": 21, "1.25 eV": 12, "1.5 eV": 13, "2 eV": 11, "3 eV": 11, "5 eV": 7.7}, "plasmonic_quality_−ε1/ε2_at_633_nm": 0.22, "colour_CIELAB": {"L*": 71, "a*": 10, "b*": -1, "C*": 10}, "sunlight_absorbed_by_an_opaque_piece_percent": 39, "daylight_through_a_10_nm_film_percent": 39, "width_of_hyperbolic_range_eV": 0.0, "absorption_of_a_small_sphere_in_water_um2_per_um3": {"400 to 700 nm": 21, "700 to 1350 nm": 6.3}, "mean_interband_ε2_from_800_to_2500_nm": 25}, "structure": {"cell": {"a": 9.475, "c": 2.937}, "sites": [["Mg", "2a", 0, 0, 0], ["Mg", "4g", 0.1775, 0.6775, 0], ["Ir", "2c", 0, 0.5, 0.5], ["Ir", "8j", 0.071, 0.2188, 0.5], ["B", "4g", 0.3744, 0.8744, 0]], "relaxed_in": "r²SCAN", "starting_structure": "a calculated one from the Alexandria database"}, "ground_state": {"method": "r²SCAN", "program": "dft", "energy_above_hull_meV_per_atom": 12, "magnetic_order": "none"}, "notes_on_the_results": {"notes": ["The free electrons' plasma energy is 5.42 eV (3.8 across c and 7.7 along c). The plasmon is given for light polarised along c, where the crystal conducts best. That polarisation's ε₁ first rises through zero at 2.24 eV, but with an ε₂ of 6.3 that is too damped to count as a plasmon. The lowest zero that is sharp, or has little loss, is the plasmon at 21.53 eV.", "Up to 8 eV, the mean ε₂ of the transitions between bands has a local peak of 13 at 2.7 eV. For light polarised along c, the ε₂ of the transitions between bands is already over 1 at 0.3 eV, the lowest energy that is looked at, so no onset is given. A clear window, in which it stays under 1 just above the plasmon, is looked for only where the plasmon lies under 5 eV.", "At 633 nm, depending on the polarisation, it reflects 50% across c and 55% along c, a contrast of 5 points.", "Between 0.5 and 5 eV, a small sphere of it in water absorbs with its most prominent peak at 2.13 eV, where its cross-section for each volume is 23 μm² per μm³ and ε is −1.7 + 6.2i for the polarisation that absorbs most. By 5 eV that cross-section has risen further, to 50. The sphere's plasmon needs ε₁ near −3.5 and a small ε₂.", "From 6.42 eV to 7.55 eV, ε₁ is negative for one polarisation and positive for another, and that is the widest of several such stretches. But to count as hyperbolic it has to be larger in size than ε₂ in both, and no such range is 0.05 eV wide. Within that stretch it comes nearest at 7.40 eV, where ε is 0.48 + 5.9i across c and −0.27 + 5.5i along c.", "The remaining notes are on the crystal's structure and ground state.", "Spin–orbit coupling takes the ground state's density of states at the Fermi level from 0.29 to 0.38 per eV per atom."]}, "run_times": {"this_property": ["r²SCAN single point with independent-particle optics (20 atoms, 256 k-points, 257 bands, k·p interpolation between the k-points): 6.2 min on 4 vCPUs (AMD EPYC)."]}}